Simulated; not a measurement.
{"formula": "Ti4Rh3", "space_group": "R-3", "property": "plasma frequency and Fermi velocity", "method": {"name": "r²SCAN", "program": "The DFT code and BoltzTraP2 26.3.1", "known_error": "In our tests on 28 metals, its plasma frequencies missed the measured ones by 13% in the median and were mostly too high, most of all in the magnets Fe and FeSn, at 1.7 and 2.6 times the measured."}, "notes": ["BoltzTraP2 interpolated the bands from 4123 irreducible k-points. The sums over the Fermi surface are at 300 K, without spin–orbit coupling. The plasma frequency is Drude's, unscreened. All electrons are taken to have one mean free path λ, which isn't calculated. Correlations that make electrons heavier are left out."], "structure": {"cell": {"a": 11.589, "c": 5.351}, "sites": [["Ti", "3a", 0, 0, 0], ["Ti", "3b", 0, 0, 0.5], ["Ti", "18f", 0.0481, 0.2384, 0.1645], ["Rh", "18f", 0.0474, 0.2382, 0.6663]], "relaxed_in": "r²SCAN", "starting_structure": "a calculated one from the Alexandria database"}, "values": {"plasma_frequency_eV": 2.88, "rms_fermi_velocity_1e5_m_per_s": 2.33, "resistivity_times_mean_free_path_1e-16_ohm_m2": 15.2, "lowest_plasma_frequency_eV": 2.61, "highest_plasma_frequency_eV": 3.36, "resistivity_times_mean_free_path_along_best_axis_1e-16_ohm_m2": 11.8, "resistivity_times_mean_free_path_along_worst_axis_1e-16_ohm_m2": 17.9}, "ground_state": {"method": "r²SCAN", "program": "dft", "energy_above_hull_meV_per_atom": 37, "magnetic_order": "none"}, "notes_on_the_results": {"notes": ["The plasma frequency is 2.61 eV in the ab plane and 3.36 along c, with a root mean square of 2.88. On their own k-mesh, these sums have 0.87 states per eV and atom at the Fermi level.", "The resistivity times λ is 17.9 × 10⁻¹⁶ Ω m² in the ab plane and 11.8 along c, with a harmonic mean of 15.2."]}, "run_times": {"this_property": ["r²SCAN single point with band energies, 6 runs (14 atoms, 256 k-points): from 25 s (bands at 78 k-points) to 1.8 min (bands at 731 k-points) on 4 vCPUs, summing to 6.1 min.", "r²SCAN single point with band energies, 5 runs (14 atoms, 256 k-points): from 3 s (bands at 320 k-points) to 4 s (bands at 824 k-points) on one H100 GPU, summing to 17 s.", "r²SCAN single point with band energies, 3 runs (14 atoms, 256 k-points): from 29 s (bands at 320 k-points) to 41 s (bands at 825 k-points) on 16 vCPUs, summing to 1.8 min.", "BoltzTraP2, band interpolation and Boltzmann transport, 4 runs (14 atoms): from 5 s (12 bands, 78 irreducible k-points) to 15 s (13 bands, 1,462 irreducible k-points) on 4 vCPUs (Intel Xeon), summing to 34 s.", "BoltzTraP2, band interpolation and Boltzmann transport (14 atoms, 13 bands, 4,123 irreducible k-points): 50 s on 32 vCPUs (Intel Xeon).", "Together these used 83 vCPU-minutes and 17 s of an H100."]}}